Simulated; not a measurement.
{"step": "Si3H8* → SiH3SiH2* + SiH3*", "covered_by": "PF3*, 3 in the cell, or 2.9 a nm²", "face": "δ-Ni₂Si(100)", "about": "Part of a network of reactions for the thermal atomic layer deposition of Ni2Si on itself. The slab was cut from the crystal at rev-vdW-DF2's lattice (a = 5.016, b = 3.715, c = 7.040 Å), and is 6.9 Å thick, with its lowest 44% of atoms held and Ni outermost. In rev-vdW-DF2 it had the lowest surface energy, by only 1 to 3%, of 57 endings of 9 low-index faces that aren't polar, each in its smallest cell, at chemical potentials midway between those of the film's equilibria with its two neighbouring solids. In rev-vdW-DF2's tests of this slab with Cl, CO and an adatom, a finer k-mesh than the energies' moved an energy of adsorption by up to 0.007 eV (0.5%), a wider cell (where the site was the same) by 0.009 eV (0.7%), and more held layers by 0.07 eV (5.0%), where the percentages are of those energies' mean size. The film is taken to be this form of the crystal, though it may grow in another, or be amorphous.", "method": "Plane-wave PAW DFT in our DFT code. rev-vdW-DF2 made the structures and vibrations, from starts that learned potentials proposed, and r²SCAN+rVV10, optB88-vdW and RPBE are single points on those structures. optB88-vdW is close kin to rev-vdW-DF2, so their agreement shows little. RPBE has no dispersion, so it binds large fragments too weakly, to the slab and to each other. A star marks what is adsorbed. Energies are electronic, with no zero-point energy unless they say so. PET-MAD ran with D3 dispersion. The slab is Ni48Si24, with its lowest 32 atoms held, in a cell of 1.05 nm² by 22.5 Å, with a dipole correction. Its k-mesh is 2×2 shifted for structures and 3×3 for energies, which are extrapolated from a Gaussian smearing of 0.2 eV. Each energy had a search for lower electronic states. rev-vdW-DF2's also tested for a magnet, and the other methods have spin only where it found one. In a bond or a structure the slab's atoms are marked (s) and the layer's (l), and z is from the slab's highest atom under the layer alone. Atoms count as bonded within 1.22 times the sum of their covalent radii plus 0.1 Å, and hollows of different stacking aren't told apart. Wavenumbers are with the slab held still, so by the reduced mass the stretch of a bond to one of its atoms is too low, by up to about half where that atom is much the lighter. The layer is held still too, so the stretch of a heavy atom's bond to one of its light atoms can be several times too low. The layer's copies are spectators, and whatever the equation names is added to them. Every structure has that same count, which stay whole on the slab but are arranged anew, and its energy is taken against the layer alone, as its own search arranged it, which needn't be the lowest way. What is added can squeeze the spectators into the rest of a small cell, which can cost more than on a wide face at this coverage. Only a metal atom that is added, bare or in a complex, may bond to spectators, and not if one of its ligands is their like. Any other bond to one counts as another species, and so as another step. Whether such a layer would form, or last at a process's temperature, isn't tested here. Each reactant and product is at its lowest found, in a cell of its own with the whole layer. But Si3H8* was sought by landing the free molecule, so a lower form may lie behind a barrier. A path may pass through such a form, and the values still count from the given one.", "the_layer_alone_in_rev-vdW-DF2": {"copies_by_their_bonds": {"P to 1 Ni": 3}}, "search": "The learned potential PET-MAD began 18 scans and 40 guesses with the bonds half made, tried tops in 64 further arrangements of the spectators, and refined the lowest. DFT tried 2 of its lowest paths, and a lower one may exist. Moves between sites, of the spectators too, are taken to be faster than the step.", "known_errors": ["Against 15 barriers of small molecules on Ru, Rh, Ir and NiAl, derived from measurements (three are those of functionals that match molecular beams, one of them RPBE), the mean absolute error was 0.41 eV (46% of the mean size) in rev-vdW-DF2, 0.50 (55%) in r²SCAN+rVV10, 0.35 (39%) in optB88-vdW and 0.16 (18%) in RPBE. On average rev-vdW-DF2 put the 7 from the gas 0.56 eV (77%) too low, the 5 splittings on the surface 0.29 eV (31%) too low and the 3 recombinations 0.28 eV (22%) too high. In rev-vdW-DF2, 29 differences between them of over 0.2 eV (0.87 on average) were 58% off, and 86% had the right sign. So rev-vdW-DF2 missed our pass mark (0.2 eV and 25%, with differences under 50% off and 85% right in sign). RPBE met it. Trends between faces are barely tested. No measured case had a halogen, a precursor or a large ligand, or was on Mo or a silicide.", "That check is of clean faces. Among spectators only two values were checked, water's binding among O on Ru and CO's barrier to burning among O on Rh (with 0.44 of a layer, against the measured 0.5), and the mean absolute error was 0.18 eV (20% of the mean size) in rev-vdW-DF2, 0.33 (37%) in r²SCAN+rVV10, 0.18 (21%) in optB88-vdW and 0.27 (30%) in RPBE. These are too few for a pass.", "A lower arrangement may exist. A fragment that is no step's reactant has seldom had such a start.", "Of 161 random states and tops on covered faces, a search twice as long from another seed found one lower by over 0.1 eV for 29 (18%), by 1.12 eV at most, and only a higher one for 25. It found one for 1 of the 2 that had none.", "In 14 random cases with no spin in the narrower cells, VASP's r²SCAN+rVV10 gave the saddles' heights over their two ends within 0.008 eV of this program's on average (1.0% of their mean size), and 0.04 eV at worst."], "outcome": "The top is a saddle that was converged on DFT's forces, with a negative curvature along its mode. DFT relaxations from its two sides gave the structures before and after it. Those could stop at 0.05 eV/Å, so either may be a shelf and no true minimum.", "top_above_the_reactants_eV": {"covered": {"rev-vdW-DF2": 0.34, "r²SCAN+rVV10": 0.4, "optB88-vdW": 0.3, "RPBE": 0.32, "range": "0.10 eV, 29% of their mean size (0.10 eV without RPBE)"}}, "top_above_the_free_molecule_eV": {"covered": {"rev-vdW-DF2": -2.71, "r²SCAN+rVV10": -3.03, "optB88-vdW": -2.6, "RPBE": -0.88, "range": "2.15 eV, 93% of their mean size (0.43 eV without RPBE)", "signs": "agree"}}, "top_above_the_products_eV": {"covered": {"rev-vdW-DF2": 1.51, "r²SCAN+rVV10": 1.75, "optB88-vdW": 1.31, "RPBE": 1.51, "range": "0.44 eV, 29% of their mean size (0.44 eV without RPBE)"}}, "reaction_energy_eV": {"covered": {"rev-vdW-DF2": -1.17, "r²SCAN+rVV10": -1.35, "optB88-vdW": -1.01, "RPBE": -1.18, "range": "0.34 eV, 29% of their mean size (0.34 eV without RPBE)", "signs": "agree"}, "clean": {"rev-vdW-DF2": -1.29, "r²SCAN+rVV10": -1.56, "optB88-vdW": -1.07, "RPBE": -1.13}}, "entrance": "PET-MAD pressed the molecule through the layer onto the slab and lifted it off in several ways, and DFT relaxed only the highest point of the lowest one or two, with the height of its centre held and springs that keep its bonds from stretching far, which can raise it. A point whose layer then moved by over 0.8 Å is passed over, so the easiest way in may be lower. It lay 4.0 Å from the slab, and at -0.31 eV against the free molecule in rev-vdW-DF2. So no clear barrier over the gas was seen, but the potential may hide one further in. The layer moved by up to 0.5 Å in that relaxation, so a point further in may lie higher.", "rates": {"about": "By transition-state theory, at kT/h over the highest in free energy of the top and the two sides, with no tunnelling, diffusion or count of equivalent paths. Where two fragments meet, a constant is per site, and is to be multiplied by both coverages. The adsorbate's atoms vibrate harmonically on a rigid slab, with imaginary modes and those under 50 cm⁻¹ raised to that, which understates the entropy of what is loosely bound. They leave out the layer's own vibrations and the entropy of its arrangements.", "°C": [200, 300, 400], "forward": {"rev-vdW-DF2_zero_point_change_to_the_top_eV": -0.03, "rev-vdW-DF2_prefactor_over_the_top_at_300_°C_per_s": "2.7e+12", "log10_rate_constant_per_s": {"rev-vdW-DF2": [9.1, 9.7, 10.1], "r²SCAN+rVV10": [8.5, 9.2, 9.7], "optB88-vdW": [9.5, 10.0, 10.4], "RPBE": [9.3, 9.8, 10.2], "range": [1.0, 0.8, 0.7], "range_without_RPBE": [1.0, 0.8, 0.7]}}, "backward": {"rev-vdW-DF2_zero_point_change_to_the_top_eV": -0.02, "rev-vdW-DF2_prefactor_over_the_top_at_300_°C_per_s": "1.4e+13", "log10_rate_constant_per_s": {"rev-vdW-DF2": [-2.8, 0.0, 2.0], "r²SCAN+rVV10": [-5.3, -2.0, 0.3], "optB88-vdW": [-0.7, 1.8, 3.5], "RPBE": [-2.8, 0.1, 2.1], "range": [4.6, 3.8, 3.2], "range_without_RPBE": [4.6, 3.8, 3.2]}}, "from_the_gas": {"about": "Of an ideal gas that is trapped at every collision, and then either leaves or takes this step, on 15 sites a nm². It assumes a free way to where the path begins, which may be a ready hole in the layer, so the real chance may be orders of magnitude lower.", "collisions_per_site_and_s_at_10_Pa": [8400.0, 7600.0, 7000.0], "log10_chance_per_collision_if_the_way_in_is_free": {"rev-vdW-DF2": [0.0, 0.0, 0.0], "r²SCAN+rVV10": [0.0, 0.0, 0.0], "optB88-vdW": [0.0, 0.0, 0.0], "RPBE": [0.0, -0.1, -0.6], "range": [0.0, 0.1, 0.6], "range_without_RPBE": [0.0, 0.0, 0.0]}}}, "in_rev-vdW-DF2": {"apart": {"Si3H8*": "Si to 1 Ni and 1 Si; Si to 2 Ni and 1 Si; H to 1 Ni (×3); Si to 2 Ni", "SiH3SiH2*": "Si to 2 Ni and 1 Si; H to 1 Ni (×3); Si to 2 Ni", "SiH3*": "Si to 3 Ni and 1 Si; H to 1 Ni (×2)"}, "along_the_path": {"before": {"eV_against_the_top_on_the_structures_mesh": -0.2, "parting_Si1–Si5_Å": 2.92, "bonded": "Si to 1 Ni and 1 Si; H to 1 Si; Si to 2 Ni (×2); H to 1 Ni (×3)"}, "top": {"eV_against_the_top_on_the_structures_mesh": 0.0, "parting_Si1–Si5_Å": 3.66, "bonded": "Si to 2 Ni and 1 Si; H to 1 Ni (×4); Si to 2 Ni (×2)"}, "after": {"eV_against_the_top_on_the_structures_mesh": -0.04, "parting_Si1–Si5_Å": 4.33, "bonded": "Si to 1 Ni and 1 Si; H to 1 Ni (×4); Si to 2 Ni and 1 Si; Si to 2 Ni"}}, "at_the_top": {"bonds_to_the_slab_Å": {"Si1–Si(s)": [2.39], "Si1–Ni(s)": [2.58, 2.73], "H2–Ni(s)": [1.6], "Si5–Ni(s)": [2.29, 2.38], "H6–Ni(s)": [1.63], "Si8–Ni(s)": [2.3, 2.38], "H10–Ni(s)": [1.56], "H11–Ni(s)": [1.56]}, "own_bonds_Å": {"Si1–H2": 1.7, "Si1–H3": 1.49, "Si1–H4": 1.48, "Si5–H6": 1.67, "Si5–H7": 1.5, "Si5–Si8": 2.35, "Si8–H9": 1.5, "Si8–H10": 1.75, "Si8–H11": 1.75}, "bader_charge_e": 0.19, "bader_charges_e": {"Si1": 1.71, "Si5": 1.23, "Si8": 1.41}, "work_function_eV": {"the_layer_alone": 5.45, "with_it": 5.2}, "wavenumbers_cm-1": "32i 104 149 175 207 263 265 288 306 374 419 422 428 462 562 586 609 651 674 750 850 946 988 1125 1200 1433 1458 1636 1671 2110 2130 2166 2212", "to_the_nearest_spectators_Å": ["H4–F(l) 2.34", "Si8–F(l) 3.33", "Si5–F(l) 3.35"], "structure_Å": "Si1 0.00 0.00 1.43; H2 -1.29 -1.09 1.24; H3 -0.78 0.93 2.29; H4 0.83 -0.96 2.20; Si5 2.01 3.06 1.65; H6 3.36 3.95 1.23; H7 2.46 2.60 3.00; Si8 0.36 4.74 1.63; H9 -0.05 5.38 2.91; H10 -1.09 3.79 1.45; H11 1.20 6.17 1.08; Si(s) 0.06 0.00 -0.96; Ni(s) -1.45 -1.56 -0.28; Ni(s) 1.49 1.55 0.01; Ni(s) 3.30 3.45 -0.31; Ni(s) 0.66 5.99 -0.37; Ni(s) -1.08 4.15 -0.06; F(l) 2.97 -0.45 2.98; F(l) -2.69 5.43 2.76; F(l) 4.79 1.48 2.64"}}, "notes": ["On the clean face's lowest proposed path DFT found no saddle, as it only falls towards the products, so there is no top to compare."], "doubts": ["Some of these results are doubtful; see the notes after them."], "notes_on_the_results": {"doubts": ["On PET-MAD 11 of 56 starts of Si3H8* broke up, so it may split where it reaches the slab, as most of those starts put it in a ready hole in the layer. Its state is only the lowest that stayed whole.", "On PET-MAD 71 of 112 starts of Si3H8* on the clean face broke up, so it may split as it lands. Its state is only the lowest that stayed whole.", "In rev-vdW-DF2 the minimum just after the top is shallow, and lies about 1.47 eV above the products' own states. The way on from there wasn't followed, so the barrier may be too low."]}, "run_times": ["a search for a fragment's layers with the learned potential PET-MAD (120 atoms): 4,139 s on 16 vCPUs (AMD EPYC).", "anneals by molecular dynamics, and relaxations with a learned potential, and not DFT (84 atoms): 119 s on one shared H100.", "relaxations with a learned potential, and not DFT (84 atoms): 1 s on one shared H100.", "rev-vdW-DF2 relaxation of a slab in our DFT code, 5 runs (84 atoms): 105 to 197 s each on 16 vCPUs (AMD EPYC, Intel Xeon).", "rev-vdW-DF2 single point on a slab in our DFT code, with a search for lower electronic states, 3 runs (84 to 95 atoms): 38 to 391 s each on 16 vCPUs (AMD EPYC).", "a search for a fragment's poses with the learned potential PET-MAD (83 atoms): 1,081 s on 16 vCPUs (AMD EPYC).", "a search for a step's saddles with the learned potential PET-MAD, 2 runs (83 to 95 atoms): 1,404 to 2,581 s each on 16 vCPUs (AMD EPYC, Intel Xeon).", "a search for a fragment's poses among spectators with the learned potential PET-MAD (95 atoms): 1,019 s on 16 vCPUs (AMD EPYC).", "rev-vdW-DF2 search for a saddle and its ends in our DFT code, with the learned potential PET-MAD choosing the steps (95 atoms): 637 s on 16 vCPUs (Intel Xeon).", "r²SCAN+rVV10 single point on a slab in our DFT code, with a search for lower electronic states, 2 runs (84 to 95 atoms): 171 to 178 s each on 16 vCPUs (AMD EPYC).", "optB88-vdW single point on a slab in our DFT code, with a search for lower electronic states, 2 runs (84 to 95 atoms): 66 to 109 s each on 16 vCPUs (AMD EPYC, Intel Xeon).", "RPBE single point on a slab in our DFT code, with a search for lower electronic states, 2 runs (84 to 95 atoms): 40 to 46 s each on 16 vCPUs (AMD EPYC).", "rev-vdW-DF2 force constants of an adsorbate by finite differences in our DFT code, 2 runs (95 atoms): 492 to 930 s each on 16 vCPUs (AMD EPYC, Intel Xeon)."]}